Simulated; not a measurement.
{"material": "amorphous Y₂O₃", "defect": "As in place of Y", "method": "These results are calculated by density functional theory, in the hybrid HSE06 unless a key names another functional. The film is modelled by 6 periodic cells, with no surface, which were chosen from 12 for a low energy and a wide gap. First the learned potential PET-MAD-S 1.6 quenched them from the melt at about 600 K/ps, with springs to keep hot anions from pairing. r²SCAN then aged each by keeping whichever of over 100 local disturbances lowered it, and r²SCAN+rVV10 relaxed it to zero stress. Plain r²SCAN then relaxed its atoms once more. Each site is a random Y atom of a cell. The film only relaxes about the defect, and isn't melted or annealed with it, so an impurity that was there during growth may be bonded otherwise. Our plane-wave PAW DFT code relaxed each charge at fixed volume and spin, first in r²SCAN (500 eV) from distorted starts and from the neighbouring charges' structures, and then in HSE06 (450 eV) from the best of those, at the k-point (¼, ¼, ¼), with Γ too for the band edges. Spin–orbit coupling and zero-point motion are left out. Charged cells have Kumagai and Oba's correction, and vertical levels that of Gake et al., both in our own code, with the film's dielectric constants from perturbation theory in r²SCAN, at Γ in one to three of its cells.", "known_error": "In our tests, mostly on vacancies, H and main-group guests in oxides and nitrides, a site's thermodynamic level in HSE06 moved by 0.05 eV in VASP at the same structures (root mean square), by 0.2 in a cell four times as large, and by 0.2 with 60% more starts, which moved a mean of six sites by 0.1. Most hardly moved, and a few by 1 eV or more. Those starts moved HSE06's vertical levels by 0.4 eV, and formation energies in both HSE06 and r²SCAN by 0.2, apart from two sites in Si₃N₄. Where we compared them, HSE06's gaps of such cells lay from about 1.5 eV under measured ones (SiO₂ and AlN) to about 1 over (Nb₂O₅), so whether a level near an edge is in a real film's gap isn't settled.", "check_against_measurements": "In HSE06, eleven vertical levels in amorphous oxides were 0.9 eV from measured absorption, photoemission and detrapping energies (root mean square), which misses our bar of 0.6, though an absorption also has the attraction that these leave out. The error in a change was 1.2 eV, against 2.1 for predicting none. HSE06's thermodynamic levels in two silicate glasses failed against redox potentials in melts: under 80% of pairs were in order, and changes were worse than predicting none. A melt compensates each charge and these cells don't, and the errors follow the defect's charge, by about 1 eV for each unit.", "definitions": "A level is the Fermi level at which two relaxed charges are equal in energy, whatever barrier lies between them. A vertical level keeps the atoms of its first charge, and has no attraction between electron and hole. Each method's edges are its own highest filled and lowest empty levels of the same cell with nothing added. They can be tail states, and they and the film's own traps can lie on the miscoordinated atoms that a fast quench leaves. U is the level at which a charge gains an electron less that at which it loses one. It is given only at sites where every carrier is on or beside the defect, and the spin on the As changes in both steps with no bond between anions made or broken, so its mean needn't be the difference of the mean levels. A carrier counts as spread if under about half of it lies in a sphere of 15 atoms' volume. So small a cell can't hold a shallow, hydrogen-like state. A state with no unpaired electron is spin-restricted. Each method has its own state of each charge, which is the lowest that it found, except that one with a spread carrier has to be 0.7 eV lower to count, and one with a carrier trapped elsewhere 0.5 eV. Charges that weren't tried can be lower, as the film itself can trap further carriers. A bond is any contact within 0.45 Å of the covalent radii's sum that no third atom bridges at over 80°. Formation energies have the Fermi level at the method's own valence edge, and exchange atoms with black As and hcp Y. They leave out what the glass itself gained, where undoing the defect shows a gain. If the As held all the change, its formal valence would be the charge plus 3.", "charges_tried": ["+2", "+1", "0", "−1"], "sites": 5, "further_sites_left_out_as_their_cells_began_to_crystallise_in_the_search": ["site 1 of 6"], "levels": [{"charges": "+2/+1", "above_valence_edge_in_hse06_ev": {"mean": 2.94, "standard_deviation": 0.48, "sites": 5}, "below_conduction_edge_in_hse06_ev": {"mean": 2.21, "standard_deviation": 0.46, "sites": 5}, "above_valence_edge_by_site_in_hse06_ev": [2.69, 3.12, 3.68, 2.76, 2.46], "above_valence_edge_in_r2scan_ev": {"mean": 1.98, "standard_deviation": 0.47, "sites": 5}}, {"charges": "+1/0", "above_valence_edge_in_hse06_ev": {"mean": 1.47, "standard_deviation": 0.34, "sites": 5}, "below_conduction_edge_in_hse06_ev": {"mean": 3.68, "standard_deviation": 0.35, "sites": 5}, "above_valence_edge_by_site_in_hse06_ev": [1.09, 1.68, 1.89, 1.54, 1.17], "above_valence_edge_in_r2scan_ev": {"mean": 0.69, "standard_deviation": 0.27, "sites": 5}}, {"charges": "0/−1", "above_valence_edge_in_hse06_ev": {"mean": 3.98, "standard_deviation": 0.19, "sites": 5}, "below_conduction_edge_in_hse06_ev": {"mean": 1.18, "standard_deviation": 0.27, "sites": 5}, "above_valence_edge_by_site_in_hse06_ev": [3.74, 3.83, 4.2, 3.98, 4.13], "above_valence_edge_in_r2scan_ev": {"mean": 3.13, "standard_deviation": 0.16, "sites": 5}}, {"charges": "+2/0", "above_valence_edge_in_hse06_ev": {"mean": 2.21, "standard_deviation": 0.4, "sites": 5}, "below_conduction_edge_in_hse06_ev": {"mean": 2.95, "standard_deviation": 0.39, "sites": 5}, "above_valence_edge_by_site_in_hse06_ev": [1.89, 2.4, 2.79, 2.15, 1.81], "above_valence_edge_in_r2scan_ev": {"mean": 1.33, "standard_deviation": 0.36, "sites": 5}}], "vertical_levels": [{"from_charge": "+2", "to_charge": "+1", "above_valence_edge_in_hse06_ev": {"mean": 4.79, "standard_deviation": 0.15, "sites": 2}, "below_conduction_edge_in_hse06_ev": {"mean": 0.41, "standard_deviation": 0.02, "sites": 2}, "above_valence_edge_by_site_in_hse06_ev": [null, 4.9, null, null, 4.68], "notes_on_hse06": ["At 3 of the 5 sites there is no value, as a carrier lay away from the defect, the orbital nearest the gap wasn't the defect's, the changed state wasn't found on it, or a calculation failed. The mean leaves such sites out."]}, {"from_charge": "+1", "to_charge": "+2", "above_valence_edge_in_hse06_ev": {"mean": 0.5, "standard_deviation": 0.53, "sites": 5}, "below_conduction_edge_in_hse06_ev": {"mean": 4.66, "standard_deviation": 0.5, "sites": 5}, "above_valence_edge_by_site_in_hse06_ev": [0.09, 1.06, 1.04, 0.38, -0.08], "notes_on_hse06": ["At 1 of the 5 sites it lies within the valence band."]}, {"from_charge": "+1", "to_charge": "0", "above_valence_edge_in_hse06_ev": {"mean": 3.56, "standard_deviation": 0.56, "sites": 5}, "below_conduction_edge_in_hse06_ev": {"mean": 1.6, "standard_deviation": 0.54, "sites": 5}, "above_valence_edge_by_site_in_hse06_ev": [3.16, 4.01, 4.19, 3.57, 2.85]}, {"from_charge": "0", "to_charge": "+1", "above_valence_edge_in_hse06_ev": {"mean": -0.11, "standard_deviation": 0.05, "sites": 3}, "below_conduction_edge_in_hse06_ev": {"mean": 5.25, "standard_deviation": 0.11, "sites": 3}, "above_valence_edge_by_site_in_hse06_ev": [null, -0.06, null, -0.12, -0.15], "notes_on_hse06": ["At 2 of the 5 sites there is no value, as a carrier lay away from the defect, the orbital nearest the gap wasn't the defect's, the changed state wasn't found on it, or a calculation failed. The mean leaves such sites out.", "At 3 of the 5 sites it lies within the valence band."]}, {"from_charge": "−1", "to_charge": "0", "above_valence_edge_in_hse06_ev": {"mean": 1.52, "standard_deviation": 0.24, "sites": 5}, "below_conduction_edge_in_hse06_ev": {"mean": 3.63, "standard_deviation": 0.16, "sites": 5}, "above_valence_edge_by_site_in_hse06_ev": [1.51, 1.94, 1.43, 1.37, 1.36]}], "u_by_charge_in_hse06_ev": {"+1": {"mean": -1.47, "standard_deviation": 0.23, "sites": 5}, "0": {"mean": 2.5, "standard_deviation": 0.31, "sites": 5}}, "states_in_hse06": [{"charge": "+2", "sites_where_it_is_the_lowest_of_the_charges_tried_somewhere_in_the_gap": 5, "sites_by_unpaired_electrons": {"0": 5}, "bonds_of_the_added_As": {"O": {"mean_number": 4.4, "mean_length_angstrom": 1.74}}, "formation_energy_in_r2scan_ev": {"mean": 3.47, "standard_deviation": 1.19, "sites": 5}}, {"charge": "+1", "sites_by_where_its_carriers_lie": {"on or beside the defect": 5}, "sites_where_it_is_the_lowest_of_the_charges_tried_somewhere_in_the_gap": 0, "sites_by_unpaired_electrons": {"1": 5}, "sites_by_element_with_most_spin": {"O": 3, "As": 2}, "spin_on_the_added_As_where_the_state_has_unpaired_electrons": {"mean": 0.33, "standard_deviation": 0.02, "sites": 5}, "bonds_of_the_added_As": {"O": {"mean_number": 4.0, "mean_length_angstrom": 1.85}}, "formation_energy_in_r2scan_ev": {"mean": 5.45, "standard_deviation": 0.77, "sites": 5}}, {"charge": "0", "sites_by_where_its_carriers_lie": {"on or beside the defect": 5}, "sites_where_it_is_the_lowest_of_the_charges_tried_somewhere_in_the_gap": 5, "sites_by_unpaired_electrons": {"0": 5}, "bonds_of_the_added_As": {"O": {"mean_number": 3.0, "mean_length_angstrom": 1.8}}, "formation_energy_in_r2scan_ev": {"mean": 6.13, "standard_deviation": 0.65, "sites": 5}}, {"charge": "−1", "sites_by_where_its_carriers_lie": {"on or beside the defect": 5}, "sites_where_it_is_the_lowest_of_the_charges_tried_somewhere_in_the_gap": 5, "sites_by_unpaired_electrons": {"1": 5}, "sites_by_element_with_most_spin": {"As": 5}, "spin_on_the_added_As_where_the_state_has_unpaired_electrons": {"mean": 0.61, "standard_deviation": 0.04, "sites": 5}, "bonds_of_the_added_As": {"O": {"mean_number": 2.0, "mean_length_angstrom": 1.78}, "Y": {"mean_number": 0.6, "mean_length_angstrom": 3.13}}, "formation_energy_in_r2scan_ev": {"mean": 9.26, "standard_deviation": 0.64, "sites": 5}}], "film": {"cells": 6, "atoms_in_a_cell": {"O": 63, "Y": 42}, "atoms_of_all_its_cells_by_number_of_bonds_in_r2scan": {"O": {"3": 35, "4": 296, "5": 45, "6": 2}, "Y": {"5": 39, "6": 160, "7": 53}}, "density_in_r2scan_rvv10_g_per_cm3": 5.09, "static_dielectric_constant_in_r2scan": 17.94, "electronic_dielectric_constant_in_r2scan": 3.91, "gap_in_hse06_ev": 5.2, "gap_in_r2scan_ev": 4.19, "cells_found_to_trap_one_hole_stably_with_nothing_added_in_hse06": "6 of 6", "level_of_that_hole_above_valence_edge_in_hse06_ev": {"mean": 0.88, "standard_deviation": 0.12, "sites": 6}, "cells_found_to_trap_one_electron_stably_with_nothing_added_in_hse06": "6 of 6", "level_of_that_electron_above_valence_edge_in_hse06_ev": {"mean": 4.74, "standard_deviation": 0.13, "sites": 6}}, "run_times": ["a batch of r²SCAN relaxations in our DFT code, 164 runs (105 atoms): 16 to 1,131 s each on 16 vCPUs (AMD EPYC).", "a batch of r²SCAN single points in our DFT code, 6 runs (105 atoms): 10 to 14 s each on 16 vCPUs (AMD EPYC).", "a batch of HSE06 relaxations in our DFT code, 40 runs (105 atoms): 89 to 1,016 s each on 16 vCPUs (AMD EPYC, Intel Xeon).", "a batch of HSE06 single points in our DFT code, 12 runs (105 atoms): 34 to 1,791 s each on 16 vCPUs (AMD EPYC, Intel Xeon)."]}